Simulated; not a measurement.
{"kind": "a ferroelectric domain wall's energy and its barrier to moving", "material": "AgI", "phase": "wurtzite (P6₃mc), whose non-polar parent has flat hexagonal layers. That phase is assumed, and needn't be the stable one, nor switch in practice", "condition": "on its own relaxed lattice", "wall": "180° wall on (31-40), an IDB* with a kink every 3½ cells, whose step moves those kinks", "method": "Plane-wave PAW DFT at 0 K, with no applied field and no zero-point energy, in our DFT code, whose builds are named with the runs below. The main method is r²SCAN+rVV10, on whose forces the structures were relaxed. The periodic cell has 140 sites and two walls, and is 39 Å long. Its first two vectors are the single domain's, and its third was free. The two domains were joined at a plane and relaxed, from 3 starts. The learned potential PET-MAD then relaxed 15 shaken or shifted copies of one wall, and DFT tried 1 of the other forms that it found. In these soft halides the lower structures that such a search finds are mostly no single flat wall, as further rows reverse or cations leave their columns, though some are another form of one. So the wall was kept as the plain join relaxed, in every method. The step is a climbing elastic band of 9 images, on which one wall moves by 1.11 Å to its next like place, everywhere at once. PET-MAD relaxed 4 starting paths, and DFT 1 of them, with steps that the potential proposed. All that was done again in r²SCAN and PBEsol, each from its own relaxed crystal. The values in LDA and HSE06 are single points on the main method's structures, stretched to each one's own lattice, which tend to agree better than separate relaxations would. Our DFT code's energies are on a 3×2×1 k-mesh through Γ, where the relaxations had it shifted, at a cutoff of 420 eV (330 in HSE06). Its search for lower electronic states was on for each of those points, which were closed shells, without spin. A real wall moves far more easily, by small nuclei and with the help of heat.", "numerical_checks": "In a few early wurtzites and PbTiO₃, VASP's wall energies and barriers on the same structures lay within 3% of these. In 19 walls a search three times as wide changed no energy by over 0.1%, and lowered no barrier by over 3.4 mJ/m² (7%). In short cells of 17 wurtzites and PbTiO₃ the RPA's wall energies lay 3 to 14% over r²SCAN's, and its barriers within 9%. In AgI, CuI and CuBr its energies were 25 to 290% higher, and its barriers up to 41%. In nine fluorites its energies lay within 3%, but for the Pbca wall's, which were about 10 mJ/m² (35 to 71%) lower, and its barriers were up to 54% higher. In longer cells GaN's values moved by under 1%, and the energy and barrier of PbTiO₃'s 90° wall by 1.5 and 11%.", "series": ["Domain walls in AgI, on its own relaxed lattice, changing the wall", "The 180° wall on (31-40), an IDB* with a kink every 3½ cells, whose step moves those kinks, in bulk AgI that is strained across its polar axis, changing the biaxial strain", "The 180° wall on (31-40), an IDB* with a kink every 3½ cells, whose step moves those kinks, in crystals of the wurtzite family on their own lattices, changing the crystal"], "lab_check": "No measured barrier or binding energy was found, nor any directly measured wall energy, so those are unchecked. The main method met five of six marks on walls' structure and gap, which were set beforehand. At GaN's (10-10) wall one domain's Ga layers lie 7.5 pm along c from the other's N layers, against a measured 8 ± 1 (7% less), and the wall expands by 4.7 pm, against 0 ± 4, which is the miss (1.7% of the planes' spacing; Labat et al., doi:10.1021/acsnano.5b03857). That plane is lower than (11-20), as is seen. The gap there is unchanged within 0.4%, where luminescence suggests a fall of 0.55% (arXiv:1607.04036). That met its mark only barely, so small changes of a gap shouldn't be trusted. In GaN with 31% Sc, the steps between facing columns are 2% larger for the metals, and 15% smaller for N, than those imaged in a film that its authors modelled at that share (arXiv:2312.08645).", "doubts": ["Some of these results are doubtful; see the notes after them."], "wall_energy_mJ_per_m2": {"r²SCAN+rVV10": 12.7, "r²SCAN": 25.9, "PBEsol": 27.4, "LDA": 21.8, "HSE06": 63.4}, "lower_structures_that_aren't_counted": "The search, or a dip in a band, lowered the cell by 15 mJ/m² in r²SCAN+rVV10, 3 mJ/m² in r²SCAN and 11 mJ/m² in PBEsol, so the plain join is only metastable there.", "barrier_to_one_step_mJ_per_m2": {"r²SCAN+rVV10": 17.6, "r²SCAN": 15.7, "PBEsol": 21.4, "LDA": 27.2, "HSE06": 13.1}, "agreement": "The methods agree on the sign of the wall's energy, and span 80% of the largest value. The methods agree on the sign of the barrier, and span 52% of the largest value.", "frame": "The wall lies in the xy plane, with the domain A above it and B below, and a step moves it upwards, so that B grows. From the non-polar parent, A's cations are shifted against its anions towards +x, and B's towards −x, and at a 90° wall both towards +z as well. A row is a line of atoms along x.", "in_r²SCAN+rVV10": {"single_domain": {"lattice_Å": {"a": 4.603, "c": 7.538}, "change_of_polarisation_as_the_wall_passes_by_Berry_phases_µC_per_cm2": 43.6}, "expansion_across_the_wall_pm": -15, "offset_of_A's_cation_lattice_from_B's_along_x_and_y_pm": [229, -5], "rows_across_the_wall": {"columns": "element, height above the wall (Å), shift along x (Å) from the middle of its three anions in the basal plane and the two along c", "rows": ["Ag -8.7 -0.948", "Ag -7.9 -0.945", "Ag -7.6 -0.951", "Ag -6.8 -0.953", "Ag -6.4 -0.949", "Ag -5.7 -0.952", "Ag -5.3 -0.957", "Ag -4.6 -0.955", "Ag -4.2 -0.925", "Ag -3.5 -0.918", "Ag -3.1 -0.905", "Ag -2.4 -1.089", "Ag -2.0 -0.904", "Ag -1.3 -1.090", "Ag -0.9 -1.060", "Ag -0.2 -1.065", "Ag 0.2 1.064", "Ag 0.9 1.060", "Ag 1.3 1.090", "Ag 2.0 0.904", "Ag 2.4 1.089", "Ag 3.1 0.904", "Ag 3.5 0.918", "Ag 4.2 0.925", "Ag 4.6 0.954", "Ag 5.3 0.957", "Ag 5.7 0.953", "Ag 6.4 0.950", "Ag 6.8 0.954", "Ag 7.6 0.949", "Ag 7.9 0.946", "Ag 8.7 0.948"]}, "bonds_and_charges": {"about": "An ion's neighbours are the counter-ions within 1.27 times the mean of its three shortest bonds.", "in_a_domain": {"Ag": {"ions_by_number_of_neighbours": {"4": 2}, "shortest_mean_longest_bond_Å": [2.818, 2.822, 2.823], "least_and_most_Bader_charge": [0.33, 0.34]}, "I": {"least_and_most_Bader_charge": [-0.33, -0.33]}}, "within_2.9_Å_of_the_wall": {"Ag": {"ions_by_number_of_neighbours": {"4": 10}, "shortest_mean_longest_bond_Å": [2.803, 2.84, 2.916], "least_and_most_Bader_charge": [0.33, 0.34]}, "I": {"least_and_most_Bader_charge": [-0.34, -0.33]}}, "the_same_at_the_top_of_the_step": {"Ag": {"ions_by_number_of_neighbours": {"4": 10}, "shortest_mean_longest_bond_Å": [2.743, 2.851, 3.486], "least_and_most_Bader_charge": [0.33, 0.34]}, "I": {"least_and_most_Bader_charge": [-0.37, -0.31]}}}, "step": {"wall's_area_in_the_cell_Å2": 125.1, "images'_energies_meV": [0, 14, 44, 110, 139, -39, 139, 112, 47, 14, 0], "share_of_the_step's_dipole_by_formal_charges": [0.0, 0.0, 0.01, 0.07, 0.14, 0.5, 0.86, 0.93, 0.99, 1.0, 1.0], "furthest_move": "Ag, by 2.34 Å"}}, "in_r²SCAN": {"lattice_Å": {"a": 4.651, "c": 7.596}, "change_of_polarisation_as_the_wall_passes_by_Berry_phases_µC_per_cm2": 42.5}, "in_PBEsol": {"lattice_Å": {"a": 4.561, "c": 7.453}, "change_of_polarisation_as_the_wall_passes_by_Berry_phases_µC_per_cm2": 44.3}, "band_edges": {"about": "On the k-mesh, with the potentials lined up in the middles of the domains.", "r²SCAN+rVV10": {"gap_of_a_single_domain_eV": 1.79, "gap_of_the_cell_with_walls_eV": 1.751, "shifts_of_its_valence_and_conduction_edges_eV": [-0.01, -0.05]}, "HSE06": {"gap_of_a_single_domain_eV": 2.531, "gap_of_the_cell_with_walls_eV": 2.47, "shifts_of_its_valence_and_conduction_edges_eV": [0.0, -0.07]}}, "structure_in_r²SCAN+rVV10": {"about": "The atoms within 5.5 Å of the plane where the domains were joined, in Å.", "cell": [[7.538, 0.0, 0.0], [0.0, 16.597, 0.0], [0.0, 9.471, 38.405]], "atoms": ["Ag -1.088 8.229 -5.286", "I 3.633 8.173 -5.274", "Ag 2.679 10.721 -4.524", "I -0.140 10.763 -4.501", "Ag -1.057 3.781 -4.187", "I 3.655 3.682 -4.212", "Ag 2.722 6.217 -3.447", "I -0.107 6.315 -3.449", "Ag -1.059 -0.741 -3.022", "I 3.644 -0.774 -3.060", "Ag 2.613 1.773 -2.394", "I -0.192 1.841 -2.322", "Ag -1.052 11.345 -1.889", "I 3.650 11.342 -1.948", "Ag 2.615 13.886 -1.264", "I -0.186 13.927 -1.173", "Ag -1.129 6.870 -0.868", "I 3.592 6.850 -0.841", "Ag 2.636 9.424 -0.129", "I -0.174 9.411 -0.056", "Ag 1.246 2.426 0.121", "I 4.057 2.439 0.050", "Ag 5.012 4.982 0.859", "I 0.291 5.002 0.832", "Ag 1.267 14.565 1.266", "I 4.068 14.523 1.176", "Ag 4.934 0.509 1.887", "I 0.233 0.513 1.945", "Ag 1.271 10.080 2.385", "I 4.075 10.013 2.312", "Ag 4.941 12.592 3.023", "I 0.239 12.625 3.059", "Ag 1.161 5.637 3.436", "I 3.991 5.538 3.440", "Ag 4.941 8.072 4.176", "I 0.229 8.172 4.205", "Ag 1.205 1.128 4.523", "I 4.024 1.092 4.500", "Ag 4.972 3.628 5.281", "I 0.251 3.680 5.262"]}, "notes_on_the_results": {"doubts": ["The values are those of the plain join, though the search found a lower structure in at least one functional.", "In r²SCAN+rVV10: The band passes a form that lies at least 39 meV below both its ends (22% of its height), which the values leave out.", "In r²SCAN: The band passes a form that lies at least 19 meV below both its ends (13% of its height), which the values leave out.", "In PBEsol: The band passes a form that lies at least 35 meV below both its ends (17% of its height), which the values leave out.", "A barrier is its band's top over that join, and the images can step over a well. "]}, "run_times": ["r²SCAN+rVV10 relaxation of the unit cell in our DFT code, with starts or steps proposed by the learned potential PET-MAD, and its Berry phases (4 atoms): 77 s on 8 vCPUs (Intel Xeon).", "r²SCAN+rVV10 relaxations and elastic bands of a clean wall in our DFT code, with starts or steps proposed by the learned potential PET-MAD, 2 runs (140 atoms): 3,935 to 19,208 s each on 16 vCPUs (AMD EPYC, Intel Xeon).", "r²SCAN+rVV10 single points in our DFT code, with a search for lower electronic states (140 atoms): 1,882 s on 16 vCPUs (AMD EPYC 9755).", "LDA relaxation of the unit cell in our DFT code, with starts or steps proposed by the learned potential PET-MAD, and its Berry phases (4 atoms): 58 s on 8 vCPUs (Intel Xeon).", "LDA single points in our DFT code, with a search for lower electronic states (140 atoms): 457 s on 16 vCPUs (Intel Xeon Platinum 8488C).", "HSE06 relaxation of the unit cell in our DFT code, with starts or steps proposed by the learned potential PET-MAD (4 atoms): 90 s on 8 vCPUs (Intel Xeon).", "HSE06 single points in our DFT code, with a search for lower electronic states (140 atoms): 105 s on one H100.", "r²SCAN relaxation of the unit cell in our DFT code, with starts or steps proposed by the learned potential PET-MAD, and its Berry phases (4 atoms): 77 s on 8 vCPUs (Intel Xeon).", "r²SCAN relaxations and elastic bands of a clean wall in our DFT code, with starts or steps proposed by the learned potential PET-MAD, 2 runs (140 atoms): 4,343 to 5,929 s each on 16 vCPUs (AMD EPYC, AMD EPYC 9R45).", "r²SCAN single points in our DFT code, with a search for lower electronic states (140 atoms): 1,166 s on 16 vCPUs (Intel Xeon 6975P-C).", "PBEsol relaxation of the unit cell in our DFT code, with starts or steps proposed by the learned potential PET-MAD, and its Berry phases (4 atoms): 32 s on 8 vCPUs (AMD EPYC).", "PBEsol relaxations and elastic bands of a clean wall in our DFT code, with starts or steps proposed by the learned potential PET-MAD, 2 runs (140 atoms): 6,033 to 24,446 s each on 16 vCPUs (AMD EPYC, Intel Xeon).", "PBEsol single points in our DFT code, with a search for lower electronic states (140 atoms): 547 s on 16 vCPUs (AMD EPYC 9755)."]}